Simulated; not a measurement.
{"formula": "DyCuGe", "space_group": "P6_3mc", "property": "optical response and colour of a metal", "method": {"name": "r²SCAN", "program": "our DFT code", "known_error": "In our tests on 21 metals, its reflectance near 633 nm missed the measured one by 4 percentage points in the median, but by 19 to 28 in copper, TiN and AuAl₂, and in an earlier test by 38 in VN."}, "notes": ["The spectrum is that of independent particles, without local fields or spin–orbit coupling. The free electrons' damping isn't calculated, but taken as 0.1 eV. The transitions between bands are smeared by 0.1 eV, and their lifetimes, which would smooth peaks and dips, are left out.", "A reflectance is a flat surface's at normal incidence, and the colour is that of its mirror reflection in daylight. They and ε are means over polarisations. The film is free-standing and has that mean ε, and the sunlight is AM1.5G. The sphere is far smaller than the wavelength, and a value for a range is a mean over photon energy.", "r²SCAN puts the filled d bands of Cu too high, so any transitions from them begin too low, in a true metal by some tenths of an eV. The 4f electrons of Dy are held in the core, so every transition from or to them is missing.", "The lowest plasmon is taken as the first energy at which ε₁ rises through zero with an ε₂ under 2, or under 5 if that zero is sharp. The strongest peak of energy loss can lie far higher. Over 8 eV ε₁ often grazes zero, so the plasmon can be many eV wide, and another zero could have counted. Its energy hasn't been tested against measurement.", "The remaining notes are on the crystal's structure and ground state.", "Dy is calculated as trivalent, with its 4f electrons held in the core, so their moment and levels are left out. Its PAW file is pslibrary's, regenerated with an added f projector that was set by agreement with VASP."], "values": {"unscreened_plasma_energy_of_free_electrons_eV": 2.21, "least_unscreened_plasma_energy_over_polarisations_eV": 1.41, "polarisation_of_plasmon_and_onset": "across c", "lowest_plasmon_eV": 15.06, "interband_onset_eV": null, "reflectance_percent": {"450 nm": 45, "550 nm": 60, "633 nm": 62, "650 nm": 61}, "permittivity_at_633_nm": {"ε1": -1.8, "ε2": 33}, "interband_ε2": {"0.5 eV": 12, "0.75 eV": 11, "1 eV": 11, "1.25 eV": 18, "1.5 eV": 44, "2 eV": 31, "3 eV": 8.5, "5 eV": 10}, "plasmonic_quality_−ε1/ε2_at_633_nm": 0.05, "colour_CIELAB": {"L*": 82, "a*": -1, "b*": 14, "C*": 14}, "sunlight_absorbed_by_an_opaque_piece_percent": 47, "daylight_through_a_10_nm_film_percent": 23, "width_of_hyperbolic_range_eV": 0.07, "absorption_of_a_small_sphere_in_water_um2_per_um3": {"400 to 700 nm": 18, "700 to 1350 nm": 2.3}, "mean_interband_ε2_from_800_to_2500_nm": 18}, "structure": {"cell": {"a": 4.212, "c": 7.305}, "sites": [["Dy", "2a", 0, 0, 0], ["Cu", "2b", "1/3", "2/3", 0.2231], ["Ge", "2b", "1/3", "2/3", 0.7708]], "relaxed_in": "r²SCAN", "starting_structure": "a calculated one from the Materials Project"}, "ground_state": {"method": "r²SCAN", "program": "our DFT code", "energy_above_hull_meV_per_atom": 0, "magnetic_order_without_4f_moments": "none"}, "notes_on_the_results": {"notes": ["The free electrons' plasma energy is 2.21 eV (2.5 across c and 1.4 along c). The plasmon is given for light polarised across c, where the crystal conducts best. That polarisation's ε₁ first rises through zero at 0.53 eV, but with an ε₂ of 13 that is too damped to count as a plasmon. The lowest zero that is sharp, or has little loss, is the plasmon at 15.06 eV.", "Up to 8 eV, the mean ε₂ of the transitions between bands has local peaks of 46 at 1.6 eV and 12 at 4.6 eV. For light polarised across c, the ε₂ of the transitions between bands is already over 1 at 0.3 eV, the lowest energy that is looked at, so no onset is given. A clear window, in which it stays under 1 just above the plasmon, is looked for only where the plasmon lies under 5 eV.", "At 633 nm, by axis, ε is 4.9 + 30i across c and −15 + 37i along c. Depending on the polarisation, it reflects 58% across c and 71% along c, a contrast of 13 points.", "Between 0.5 and 5 eV, a small sphere of it in water absorbs with its most prominent peak at 2.93 eV, where its cross-section for each volume is 30 μm² per μm³ and ε is −2.3 + 7.4i for the polarisation that absorbs most. By 5 eV that cross-section has risen further, to 53. The sphere's plasmon needs ε₁ near −3.5 and a small ε₂.", "From 0.3 eV, the lowest energy that is looked at, to 0.37 eV the crystal is hyperbolic: ε₁ is negative for one polarisation and positive for another, and in both larger in size than ε₂. The loss matters least at 0.32 eV, where ε is −38 + 36i across c and 25 + 14i along c. Its upper end is set by the negative ε₁, and just beyond it ε is −22 + 23i across c."]}, "run_times": {"this_property": ["Our DFT code, r²SCAN single point with independent-particle optics (6 atoms, 600 k-points, 44 empty bands): 14 min on 4 vCPUs (AMD EPYC)."]}}